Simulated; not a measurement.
{"material": "AlN with Sc on 16.7% of the cation sites, as a (0001) film at +1% biaxial strain", "series": ["AlN with n Sc on cation sites, in a cell of 48 formula units, as a film at +1% strain: the number n changes", "AlN with 8 Sc on cation sites, in a cell of 48 formula units, as a film: the strain changes", "AlN with 8 X on cation sites, in a cell of 48 formula units, as a film at +1% strain: the element X changes"], "method": "Plane-wave PAW DFT in our DFT code, with static nuclei, in a neutral periodic cell of 48 formula units, Al40Sc8N48. Structures were searched with the learned potential PET-MAD, which also proposed the steps, and relaxed on r²SCAN+rVV10's forces at the k-point (¼, ¼, ¼). Values in r²SCAN, PBEsol and LDA are each relaxed again in that functional, on its own lattice, and HSE06's are single points on the r²SCAN+rVV10 structures. Energies, gaps and charges are taken on four k-points that include Γ, after a search for lower electronic states, which also tries spin in the main method, and in the others if the gap is narrow. A gap is between the last filled and the first empty level there, a defect's included. The smooth cutoff is centred at 570 eV, or 510 eV in HSE06. The film is a bulk cell with no surfaces, whose plane is held at this strain from the same composition's stress-free wurtzite phase (positive is tensile). Its height is free. The cations are in one fixed quasi-random arrangement. Coordinations are Hoppe's effective ones, with their weighted bond lengths. The dopants' and vacancies' sites aren't searched again in the reversed state, so it can differ in energy. Uniform reversal is a climbing elastic band on which the columns of atoms along c are held in step. The atoms are otherwise free. A barrier is its top over the starting state. That top wasn't tested for a second unstable direction, so a lower way may lie beside it. The polarisation is half the charge that a reversal moves along c, by Berry phases. Those phases, and the images' and the reversed state's energies, are at (¼, ¼, ¼). The steepest slope is the field along c at which the band's own path would run downhill throughout. Nothing is relaxed in a field, so it only estimates the intrinsic coercive field. Real films switch by nuclei and moving walls, at lower fields. The free path holds no atoms, and its barrier depends on the cell's size. It was searched with PET-MAD, on which its way between the saddles rests. The other methods have only the saddle that is highest in the main one.", "known_errors": ["The checks against measurements give mean differences, for r²SCAN+rVV10 unless another method is named. Our marks were set beforehand. A value's is in brackets, and changes between compositions or stresses have to be within 50% of their size, with 80% going the right way.", "The polarisation, against the remanent one of AlScN, AlBN, AlYN, AlGdN, GaScN and ZnMgO films: 7% off on 15 values (mark 10%); the changes are 37% off; 6 of 6 go the right way. This met our marks.", "The steepest slope of a uniform reversal's energy against its polarisation, in stress-free cells, against alloy films' coercive fields: 4.0 times as large on 9 values (mark 50%). This missed our marks. In clamped AlScN it's 6 times. Films switch by nuclei and moving walls.", "That slope's relative changes, against those of coercive fields: the changes are 39% off; 12 of 14 go the right way. This met our marks.", "Barriers have no measured values. Other dopants weren't checked, nor the effects of vacancies.", "VASP's r²SCAN+rVV10 differs by 1% on 6 barriers (of 228 meV per formula unit on average).", "In undoped crystals, on 24 barriers (of 409 meV per formula unit on average), the differences from the RPA are 3% for r²SCAN+rVV10, 4% for r²SCAN, 8% for PBEsol, 4% for LDA and 2% for HSE06.", "The free path is searched twice, the second time harder, and the lower sound one is kept. ", "Our DFT code warns that the Berry phases' mesh is coarse, but 2×2×4 k-points changed 7 polarisations by 0.2% at most.", "Another quasi-random arrangement of the dopants changed 12 uniform barriers by 4% on average, and 19 meV per formula unit at most."], "starting_state": {"r²SCAN+rVV10": {"a_A": 3.212, "c_A": 4.951, "c_over_a": 1.541, "mean_u": 0.3914, "least_and_most_buckling_of_a_column_A": [0.31, 0.6], "volume_per_cation_site_A3": 22.11, "by_element": {"Al": {"coordination": 4.0, "bond_A": 1.906, "bader_charge_e": 2.5}, "Sc": {"coordination": 4.0, "bond_A": 2.074, "bader_charge_e": 1.89}, "N": {"coordination": 3.9, "bond_A": 1.924, "bader_charge_e": -2.4}}, "mean_stress_in_the_plane_GPa": 3.7}, "gap_eV": {"r²SCAN+rVV10": 4.05, "HSE06": 4.96}}, "uniform_reversal": {"by the layered hexagonal structure": {"motion": "Each buckled layer flattens, and buckles the other way.", "barrier_meV_per_formula_unit": {"r²SCAN+rVV10": 259.3, "r²SCAN": 267.6, "PBEsol": 219.9, "LDA": 217.7, "HSE06": 257.3}, "polarisation_uC_per_cm2": {"r²SCAN+rVV10": 117.8, "r²SCAN": 118.0, "PBEsol": 116.3, "LDA": 117.6}, "steepest_slope_as_a_field_there_and_back_MV_per_cm": {"r²SCAN+rVV10": [26.2, 26.4], "r²SCAN": [26.7, 26.9], "PBEsol": [22.8, 22.8], "LDA": [23.1, 23.1]}, "reversed_state's_energy_meV_per_formula_unit": {"r²SCAN+rVV10": 0.9, "r²SCAN": 0.9, "PBEsol": 0.7, "LDA": 0.8}, "r²SCAN+rVV10": {"anions'_mean_travel_against_the_cations_A": 1.076, "effective_charge_of_an_anion_over_that_travel_e": -3.02, "images": {"charge_switched_uC_per_cm2": [0.0, 8.0, 19.4, 35.4, 56.3, 83.6, 118.0, 152.8, 179.4, 200.2, 216.2, 227.5, 235.5], "energy_meV_per_formula_unit": [0.0, 13.2, 50.8, 108.3, 172.8, 231.9, 259.2, 231.1, 173.2, 109.0, 51.5, 13.9, 0.9], "largest_force_left_eV_per_A": 0.03}}, "top": {"r²SCAN+rVV10": {"a_A": 3.212, "c_A": 4.396, "c_over_a": 1.369, "mean_u": 0.5002, "least_and_most_buckling_of_a_column_A": [-0.01, 0.0], "volume_per_cation_site_A3": 19.64, "by_element": {"Al": {"coordination": 3.7, "bond_A": 1.865, "bader_charge_e": 2.52}, "Sc": {"coordination": 4.5, "bond_A": 2.041, "bader_charge_e": 1.86}, "N": {"coordination": 3.8, "bond_A": 1.887, "bader_charge_e": -2.41}}, "mean_stress_in_the_plane_GPa": -23.7}, "gap_eV": {"r²SCAN+rVV10": 2.38, "HSE06": 3.21}}}}, "lowest_free_path_found": {"search": "PET-MAD relaxed 10 paths, towards 1 reversed state. The one that was kept, by its r²SCAN+rVV10 top, began as the route by the layered hexagonal structure, taken by single columns. It has 19 high summits in PET-MAD, of which r²SCAN+rVV10 refined 1.", "barrier_meV_per_formula_unit": {"r²SCAN+rVV10": 73.7, "r²SCAN": 70.6, "PBEsol": 71.6, "LDA": 74.4, "HSE06": 70.8}, "r²SCAN+rVV10": {"barrier_eV_per_cell": 3.54, "barrier_over_the_lowest_uniform_one": 0.28, "columns_at_the_top": {"under a fifth of the way": 7, "on their way": 1, "over four fifths of the way": 16}}, "top": {"r²SCAN+rVV10": {"a_A": 3.212, "c_A": 5.01, "c_over_a": 1.56, "mean_u": 0.5387, "least_and_most_buckling_of_a_column_A": [-0.63, 0.61], "volume_per_cation_site_A3": 22.38, "by_element": {"Al": {"coordination": 3.9, "bond_A": 1.897, "bader_charge_e": 2.5}, "Sc": {"coordination": 4.0, "bond_A": 2.076, "bader_charge_e": 1.9}, "N": {"coordination": 3.8, "bond_A": 1.916, "bader_charge_e": -2.4}}, "mean_stress_in_the_plane_GPa": 2.4}, "gap_eV": {"r²SCAN+rVV10": 3.85, "HSE06": 4.68}}}, "changes": {"from": "AlN with Sc on 16.7% of the cation sites, as a (0001) film at 0% biaxial strain", "the barrier to uniform reversal by the layered hexagonal structure, in meV per formula unit": {"r²SCAN+rVV10": -71.0, "r²SCAN": -69.9, "PBEsol": -68.6, "LDA": -71.3, "HSE06": -69.9, "methods_agree_on_the_sign": "yes"}, "the barrier on the lowest free path found, in meV per formula unit": {"r²SCAN+rVV10": -4.1, "r²SCAN": -4.1, "PBEsol": -3.4, "LDA": -3.5, "HSE06": -3.8, "methods_agree_on_the_sign": "yes"}, "the polarisation that reverses by the layered hexagonal structure, in μC/cm²": {"r²SCAN+rVV10": -5.7, "r²SCAN": -5.5, "PBEsol": -6.0, "LDA": -6.2, "methods_agree_on_the_sign": "yes"}}, "r²SCAN+rVV10_structure_at_the_top_by_the_layered_hexagonal_structure": {"cell_A": [[9.636, 0.0, 0.0], [0.0, 11.126, 0.0], [0.0, 0.0, 8.792]], "fractional_positions": {"Al": "0.0014 0.0018 0.9720; 0.1635 0.2479 0.9711; 0.9992 0.1642 0.2220; 0.1643 0.4110 0.2194; 0.9952 0.0013 0.4736; 0.1597 0.2479 0.4742; 0.9967 0.1667 0.7235; 0.1594 0.4107 0.7251; 0.0034 0.5014 0.9692; 0.1630 0.7541 0.9717; 0.0035 0.6703 0.2210; 0.1633 0.9221 0.2194; 0.9980 0.5018 0.4766; 0.1601 0.7532 0.4736; 0.9979 0.6665 0.7246; 0.1608 0.9212 0.7259; 0.3293 0.0014 0.9719; 0.4987 0.2478 0.9742; 0.3298 0.1694 0.2197; 0.4998 0.4069 0.2211; 0.5036 0.2453 0.4719; 0.3294 0.1655 0.7259; 0.3310 0.4947 0.9723; 0.4995 0.7509 0.9692; 0.4988 0.9244 0.2226; 0.5043 0.7528 0.4766; 0.5023 0.9210 0.7229; 0.8347 0.2524 0.9701; 0.6673 0.1644 0.2250; 0.6725 0.9993 0.4737; 0.8333 0.2497 0.4757; 0.6702 0.1643 0.7209; 0.8377 0.4179 0.7240; 0.6680 0.5006 0.9707; 0.8384 0.7484 0.9703; 0.8381 0.9185 0.2244; 0.6711 0.5005 0.4756; 0.8366 0.7510 0.4757; 0.6731 0.6708 0.7239; 0.8370 0.9158 0.7215", "Sc": "0.3312 0.0013 0.4734; 0.5063 0.4102 0.7253; 0.3295 0.6660 0.2206; 0.3306 0.4923 0.4710; 0.3307 0.6703 0.7238; 0.6695 0.9997 0.9725; 0.8380 0.4152 0.2224; 0.6684 0.6703 0.2225", "N": "0.9999 0.0029 0.2217; 0.1619 0.2470 0.2195; 0.9969 0.1650 0.4756; 0.1493 0.4085 0.4737; 0.9972 0.0034 0.7241; 0.1630 0.2461 0.7260; 0.9972 0.1669 0.9702; 0.1645 0.4131 0.9712; 0.0149 0.5089 0.2210; 0.1570 0.7609 0.2187; 0.0000 0.6654 0.4759; 0.1520 0.9145 0.4732; 0.0012 0.5010 0.7250; 0.1524 0.7591 0.7268; 0.0016 0.6654 0.9699; 0.1654 0.9200 0.9722; 0.3308 0.0039 0.2196; 0.5000 0.2426 0.2218; 0.3306 0.1811 0.4723; 0.5159 0.4083 0.4717; 0.3304 0.9993 0.7258; 0.5001 0.2321 0.7242; 0.3310 0.1675 0.9734; 0.5005 0.4147 0.9742; 0.3331 0.4824 0.2201; 0.4976 0.7647 0.2216; 0.3318 0.6777 0.4736; 0.5124 0.9153 0.4757; 0.3222 0.4909 0.7242; 0.5130 0.7572 0.7246; 0.3313 0.6641 0.9722; 0.4878 0.9141 0.9700; 0.6692 0.9993 0.2258; 0.8337 0.2381 0.2251; 0.6692 0.1643 0.4734; 0.8348 0.4168 0.4772; 0.6720 0.9996 0.7205; 0.8325 0.2521 0.7209; 0.6684 0.1784 0.9727; 0.8370 0.4181 0.9692; 0.6556 0.4936 0.2191; 0.8468 0.7565 0.2254; 0.6690 0.6664 0.4771; 0.8347 0.9159 0.4734; 0.6806 0.5078 0.7273; 0.8364 0.7518 0.7208; 0.6686 0.6688 0.9693; 0.8472 0.9099 0.9727"}}, "run_times": ["one route's r²SCAN+rVV10 relaxations and elastic bands in our DFT code, with starts and steps from PET-MAD (96 atoms): 545 s on 8 vCPUs (AMD EPYC).", "a search for paths with PET-MAD, and its r²SCAN+rVV10 saddles in our DFT code, 2 runs (96 atoms): 2,432 to 4,760 s each on 16 vCPUs (AMD EPYC).", "r²SCAN+rVV10 single points in our DFT code, with a search for lower electronic states and Bader charges (96 atoms): 202 s on 16 vCPUs (AMD EPYC).", "the phases, bands and saddle relaxed again in r²SCAN, in our DFT code, with steps from PET-MAD (96 atoms): 308 s on 8 vCPUs (AMD EPYC).", "r²SCAN single points in our DFT code, with a search for lower electronic states (96 atoms): 81 s on 16 vCPUs (AMD EPYC).", "the phases, bands and saddle relaxed again in PBEsol, in our DFT code, with steps from PET-MAD (96 atoms): 263 s on 8 vCPUs (AMD EPYC).", "PBEsol single points in our DFT code, with a search for lower electronic states (96 atoms): 25 s on 16 vCPUs (AMD EPYC).", "the phases, bands and saddle relaxed again in LDA, in our DFT code, with steps from PET-MAD (96 atoms): 266 s on 8 vCPUs (AMD EPYC).", "LDA single points in our DFT code, with a search for lower electronic states (96 atoms): 25 s on 16 vCPUs (AMD EPYC).", "HSE06 single points in our DFT code, with a search for lower electronic states (96 atoms): 23 s on one H200.", "r²SCAN+rVV10 single points in our DFT code, with a search for lower electronic states and Berry phases (96 atoms): 233 s on 16 vCPUs (AMD EPYC).", "r²SCAN single points in our DFT code, with a search for lower electronic states and Berry phases (96 atoms): 160 s on 16 vCPUs (AMD EPYC).", "PBEsol single points in our DFT code, with a search for lower electronic states and Berry phases (96 atoms): 64 s on 16 vCPUs (AMD EPYC).", "LDA single points in our DFT code, with a search for lower electronic states and Berry phases (96 atoms): 50 s on 16 vCPUs (AMD EPYC)."]}